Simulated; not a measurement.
{"molecule": "AlMe(NH2)", "what": "The cross section and rate for the ionisation of amido(methyl)aluminium by electrons, with its polarisability, in the gas", "formula": "CH5AlN", "ligands": {"Me": "methyl", "NH2": "amido"}, "about": "Each species is calculated as one molecule in vacuum, in its lowest form found. Molecules are chosen to fill series, and some have never been made.", "series": ["The ions of MMe(NH2), in the gas", "The ions of Al(NH2)X, in the gas", "The ions of AlMeX, in the gas", "The ions of AlMeₙ(NH2), in the gas", "The ions of AlMe₂₋ₙ(NH2)ₙ, in the gas", "The ions of AlMe(NH2)ₙ, in the gas"], "method": {"structure": "The lowest form found of the neutral, a doublet, from starts that the learned potential OrbMol-v2 proposed. It was relaxed in ωB97X-D3(BJ), in PySCF.", "cross_section": "The binary-encounter-Bethe (BEB) model of Kim and Rudd (Phys. Rev. A 50, 3954), a formula with no fitted constant, on the binding and kinetic energies of Hartree–Fock orbitals from PySCF 2.15.1. Those are in def2-TZVP. The level with the largest share (97%) of the orbital that ωB97X-D3(BJ)'s ion lacks is moved to ωB97M-V's vertical ionisation energy, as is any that lies above that, and the others keep Hartree–Fock's energies, which are often too deep. The rates depend strongly on those levels, so they're rougher than the peak. It's the total over all the ions that a collision gives, but leaves out excitation followed by autoionisation. Orbitals of like energies are listed together. Atoms beyond Ne have that basis uncontracted, and SBKJC core potentials, after Huo and Kim (Chem. Phys. Lett. 319, 576). Ionisation from those cores is left out.", "on_G₀W₀'s_levels": "The same sum, on ωB97X-D3(BJ)'s orbitals in that basis, with their binding energies from PySCF's G₀W₀ (density-fitted, by analytic continuation), and with no level moved. Each estimates a band of the photoelectron spectrum, without spin–orbit coupling, though beyond about 20 eV a real band often breaks up into satellites. Levels that DFT puts deeper than 40 eV only keep DFT's energies, and are marked so. A level's make-up is Löwdin's, in the free atoms' orbitals. Each spin has levels of its own, which only roughly stand for the ion's multiplets.", "dipole_and_polarisability": "ωB97M-V without its VV10 term, in PySCF, with all electrons in x2c-TZVPPall and diffuse functions. The polarisability is the electronic part alone, from the dipole in small static fields."}, "checks_against_measurements": ["On 13 measured peak cross sections of main-group molecules (etchants, CO2 and halides of Si, Ga, Ge and Sn), BEB on Hartree–Fock's levels is off by a mean of 1.54 Å² (20.6%), and it misses the limits that were set beforehand (20% in values, 50% in their differences, and 85% of those with the right sign). Its mean signed error is -9.8%, and its largest is 3.71 Å². Its differences between related molecules are 38% off, and 10 of the 11 that are clearly not zero have the right sign. On those 13, BEB on G₀W₀'s levels is off by 22.7%, and misses the limits too. On 7 more (alcohols, oxides of nitrogen and C2H2), which are too few to judge, the two are off by 12.5% and 20.6%, or 16.1% and 19.5% with a rough value for SiMe4.", "The rates, and the cross sections away from the peak, aren't checked.", "On 240 measured photoelectron bands up to 20 eV, of 50 small closed-shell molecules with no metal (matched in order), G₀W₀ is off by a mean of 0.24 eV (1.6%) and at most 1.0 eV, which passes the limit of 3% that was set beforehand. On 58 measured first bands of closed shells, many with heavy atoms, G₀W₀ is off by a mean of 0.15 eV (1.3%) and at most 0.5 eV, which passes the limit of 3% that was set beforehand. Radicals' aren't checked.", "On 16 measured polarisabilities (of hydrides, halides, three metallocenes and OsO4), ωB97M-V is off by a mean of 0.31 Å³ (3.6%), which passes the limit of 6% that was set beforehand, as do its trends. It had no case like this one, so this counts as unchecked."], "vertical_ionisation_energy_eV": {"ωB97M-V": 7.14, "PBE0-D3(BJ)": 7.37, "r²SCAN-D4": 7.4, "B2GP-PLYP-D3(BJ)": 7.27, "CCSD(T)": 7.3}, "Hartree–Fock_orbitals_[binding_eV,kinetic_eV,electrons]": [[7.8, 14.2, 1, "moved to the ionisation energy"], [10.7, 36.9, 2], [11.3, 25.4, 1], [12.1, 26.6, 1], [14.6, 25.1, 4], [15.5, 32.9, 1], [16.0, 31.3, 1], [17.2, 34.5, 2], [24.8, 32.1, 2], [29.9, 48.9, 2], [304.4, 435.9, 2], [422.3, 601.9, 2]], "BEB_cross_section_Å²": {"8 eV": 0.202, "10 eV": 0.663, "12 eV": 1.21, "15 eV": 2.28, "20 eV": 4.35, "30 eV": 6.99, "50 eV": 8.86, "70 eV": 9.06, "100 eV": 8.57, "200 eV": 6.54, "500 eV": 3.73, "1000 eV": 2.24}, "its_peak": {"eV": 64, "Å²": 9.08}, "BEB_rate_coefficient_for_Maxwellian_electrons_m³_per_s": {"kT = 2 eV": {"value": 7.6e-16, "with_the_methods'_highest_and_lowest_ionisation_energies": [6.5e-16, 7.6e-16]}, "kT = 3 eV": {"value": 3.9e-15, "with_the_methods'_highest_and_lowest_ionisation_energies": [3.5e-15, 3.9e-15]}, "kT = 5 eV": {"value": 1.8e-14, "with_the_methods'_highest_and_lowest_ionisation_energies": [1.7e-14, 1.8e-14]}, "kT = 10 eV": {"value": 7.6e-14, "with_the_methods'_highest_and_lowest_ionisation_energies": [7.4e-14, 7.6e-14]}}, "on_G₀W₀'s_levels": {"G₀W₀_levels_[binding_eV,kinetic_eV,electrons,make-up]": [[7.6, 15.4, 1, "44% Al 3p, 33% Al 3s"], [9.9, 37.5, 2, "90% N 2p"], [10.9, 27.0, 1, "63% C 2p"], [11.4, 28.2, 1, "58% C 2p"], [13.9, 25.6, 4, "58% C 2p, 37% H 1s"], [14.5, 31.8, 1, "64% N 2p"], [14.8, 30.5, 1, "62% N 2p"], [16.3, 35.2, 2, "64% N 2p, 32% H 1s"], [22.0, 32.9, 2, "52% C 2s, 39% H 1s"], [26.0, 49.7, 2, "62% N 2s, 28% H 1s"], [278.6, 435.5, 2, "99% C 1s", "DFT's"], [391.1, 601.4, 2, "100% N 1s", "DFT's"]], "BEB_cross_section_Å²": {"8 eV": 0.0808, "10 eV": 0.484, "12 eV": 1.17, "15 eV": 2.39, "20 eV": 4.67, "30 eV": 7.54, "50 eV": 9.53, "70 eV": 9.71, "100 eV": 9.17, "200 eV": 6.98, "500 eV": 3.97, "1000 eV": 2.38}, "its_peak": {"eV": 64, "Å²": 9.74}, "BEB_rate_coefficient_for_Maxwellian_electrons_m³_per_s": {"kT = 2 eV": 6.4e-16, "kT = 3 eV": 3.7e-15, "kT = 5 eV": 1.9e-14, "kT = 10 eV": 8.1e-14}, "agreement": "Its first level, at 7.58 eV, is 6% above ωB97M-V's vertical ionisation energy. Its peak is 7% above that on Hartree–Fock's levels, and its rate at kT = 3 eV is 5% below theirs."}, "in_ωB97M-V": {"dipole_moment_D": 0.58, "mean_polarisability_Å³": 9.5}, "atoms_in_ωB97X-D3(BJ)_Å": "Al 0.000 0.000 0.000; C 0.945 -0.040 -1.729; H 0.460 0.610 -2.463; H 0.957 -1.050 -2.150; H 1.980 0.292 -1.604; N 0.923 0.550 1.421; H 0.566 0.616 2.361; H 1.889 0.843 1.394", "run_times": ["ωB97X-D3(BJ) relaxations of a neutral species, with its vibrations, and its single points in four functionals and with spin–orbit coupling, and its ions at that structure, its Hartree–Fock orbitals and its dipole in small fields, in PySCF (8 atoms): 190 s on 4 vCPUs (AMD EPYC).", "ωB97X-D3(BJ) single points of a neutral and its cation, with the neutral's Hartree–Fock orbitals and G0W0 levels, in PySCF (8 atoms): 34 s on 4 vCPUs (Intel Xeon)."]}